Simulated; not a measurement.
{"formula": "SrNi4In6", "space_group": "I-42m", "property": "orbital make-up of the electronic states", "method": {"name": "r²SCAN, with Löwdin's projections of the states", "program": "our DFT code", "known_error": "In our tests on 61 crystals, our DFT code and VASP agreed within 0.05 eV on a centre and 1 point on a share nine times in ten, but another choice of orbitals often changes a share by 10 to 60% of itself, and typically moves a centre by 0.1 eV, or by 0.3 for an early metal's d and 0.7 for a metal's p."}, "notes": ["Our DFT code projects the states on free atoms' orbitals, made orthogonal by Löwdin's method, and our own script averages over energy, so counts and shares are approximate.", "A shell's centre is the mean energy of the middle 80% of its filled states, over all its element's atoms, and its marks are the means around their 10% and 90% points. Its count includes its share of the bonds, so a formally empty shell has one too.", "Energies are from the Fermi level, and states are counted down to −12 eV, or −17 for In 5s and In 5p. A shell may have gaps between its marks, so its centre is a mean and needn't be a level. Weight in a distant band can pull a mark far out, and the centre too.", "Densities of states are of both spins, and are converged to about 5%, except beside narrow peaks and in dips. Those at the Fermi level are averaged over about 0.1 eV, so beside a steep edge they take in its tail.", "The rest of the states lies in shells that aren't named, such as most elements' outer s, or in no orbital, as between the atoms. Most metals' empty p shells aren't projected on, so their neighbours' counts and shares take in part of that weight.", "The empty d shell of Sr is projected on for the shares, and not for the counts.", "The d shell of Sr is wide enough to take in part of the neighbours' states, so its weight at the Fermi level can be too high.", "These states are calculated without spin–orbit coupling, which would split In 5p."], "structure": {"cell": {"a": 6.727, "c": 9.562}, "sites": [["Sr", "2a", 0, 0, 0], ["Ni", "8i", 0.1563, 0.1563, 0.4267], ["In", "4c", 0, 0.5, 0], ["In", "8i", 0.1847, 0.1847, 0.7084]], "relaxed_in": "r²SCAN", "starting_structure": "a calculated one from the Alexandria database"}, "values": {"filled_shells": {"Ni 3d": {"electrons_per_atom": 8.9, "centre_eV": -1.65, "lower_mark_eV": -2.9, "upper_mark_eV": -0.8}, "In 5s": {"electrons_per_atom": 1.3, "centre_eV": -5.34, "lower_mark_eV": -8.1, "upper_mark_eV": -1.9}, "In 5p": {"electrons_per_atom": 2.2, "centre_eV": -2.84, "lower_mark_eV": -6.9, "upper_mark_eV": -0.4}}, "states_at_the_fermi_level_per_eV_per_atom": 0.49, "mean_states_per_eV_per_atom_in_ranges_from_the_fermi_level": {"−1.5 to 0 eV": 1.36, "−0.3 to 0 eV": 0.61, "0 to 0.3 eV": 0.35, "0 to 1.5 eV": 0.31}, "shares_at_the_fermi_level_percent": {"In 5p": 43, "Ni 3d": 40, "Sr 4d": 7, "In 5s": 4, "the rest": 5}, "states_at_the_fermi_level_per_eV_per_atom_of_its_element": {"Sr 4d": 0.39, "Ni 3d": 0.55, "In 5s": 0.035, "In 5p": 0.39}}, "ground_state": {"method": "r²SCAN", "program": "our DFT code", "energy_above_hull_meV_per_atom": 41, "magnetic_order": "none"}, "notes_on_the_results": {"notes": ["Within 1.5 eV of the Fermi level the density of states, per eV and atom and averaged over about 0.1 eV, is highest (2.82) at −1.20 eV. It stays above half of that from −1.53 to −0.98 eV, which reaches beyond those 1.5 eV. Within 1.5 eV of the Fermi level it is lowest (0.26) at +0.35 eV."]}, "run_times": {"this_property": ["Our DFT code, r²SCAN single point with density of states, 2 runs (11 atoms, 8×8×8 k-mesh, 14×14×14 k-mesh for the density of states): 60 to 73 s each on 16 vCPUs.", "Of these, the runs added for the analysis of the shells (methods run: r²SCAN) used 19 vCPU-minutes.", "Of these, the runs added for the analysis of the Fermi level (methods run: r²SCAN) used 16 vCPU-minutes.", "A calculation may also rest on runs that weren't added for it."]}}